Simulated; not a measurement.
{"material": "amorphous SiO₂/largely crystalline HfO₂ with an oxide layer of 50% Be and 50% Ce", "family": "dipole layers between amorphous silica and largely crystalline hafnia", "design": {"dopant": "Be", "codopant": "Ce", "share": 50}, "added_cations_1e14_per_cm2": {"Be": 3.63, "Ce": 3.63}, "method": "Learned potentials made this structure. NEP89 quenched the two films, and PET-MAD relaxed them, and then, with every mass set to 25 u, melted the middle of the stack at 5000 K, held it at 3200 K for 4.5 ps, cooled it to 1400 K in 9 ps and then to 100 K, and relaxed it. r²SCAN at 500 eV (PAW, Γ point, dipole correction) then relaxed it for up to 12 steps, towards 0.12 eV/Å. Atoms tagged 0 stayed where the potentials put them, and those tagged 2 moved as one body. The undoped stacks' and crystalline oxides' values were calculated beforehand in the DFT code, with the same PAW files. A threshold shift is the vacuum step of a blank, which is the same stack with a layer of HfO₂, less this stack's.", "check_against_measurements": "This method missed its check: for six elements, differences between mean shifts were 0.32 V off, where 0.25 was allowed and predicting no change gives 0.44. That supports a large change's direction, and not its size. The other quantities are unchecked. No measured shift was compared for Be. No measured shift was compared for Ce.", "limits": "There is no silicon channel, gate metal or fixed charge, and the layer was put at the interface by hand. The potentials have no explicit long-range electrostatics. PET-MAD's energies favour large dipoles more than r²SCAN's do, so it probably exaggerates differences between layers. The slab's free faces can set its gap. The melt's height is fixed by an assumed volume for each oxide, which the added thickness mostly repeats.", "note": "This is one small glass. Its step scatters from glass to glass by 0.6 to 1.2 V, depending on the layer, so only the mean of many is a prediction. A state's shares are as the DFT code divides it among the atoms, and another division would give other shares.", "zero_of_the_shifts": "The blank only adds HfO₂ to HfO₂, which should shift nothing, yet its vacuum step lies 0.26 ± 0.05 V from that of the stack with no layer, for an unknown cause. So the zero of these shifts is unsure by about that much, and those from the blank were mostly more negative than the measured ones.", "threshold_shift_of_all_cells_V": {"mean": -0.338, "standard_error": 0.061, "cells": 125, "mean_from_the_stack_with_no_layer": -0.088}, "r2SCAN": {"vacuum_step_hafnia_less_silica_eV": -1.283, "slab_gap_eV": 0.939, "highest_filled_state_shares": {"O": 0.93, "Si": 0.04, "Hf": 0.0, "Be": 0.02, "Ce": 0.0}, "lowest_empty_state_shares": {"O": 0.04, "Si": 0.0, "Hf": 0.0, "Be": 0.0, "Ce": 0.95}, "threshold_shift_V": 0.509, "largest_force_left_eV_per_angstrom": 0.448, "dopants": {"Be": {"effective_coordination_number": 3.34, "oxygen_bond_angstrom": 1.602, "share_of_its_oxygens_on_Si": 0.5, "share_of_its_oxygens_on_Hf": 0.43}, "Ce": {"effective_coordination_number": 5.45, "oxygen_bond_angstrom": 2.238, "share_of_its_oxygens_on_Si": 0.21, "share_of_its_oxygens_on_Hf": 0.74}}, "Si_O_Si_bridges": 43, "oxygens_on_one_Si": 10, "O_O_bonds": 0}, "structure_from_the_learned_potentials": {"cell_angstrom": [10.5, 10.5, 29.0], "elements": "O O O O O O Si O O O O Si O Si O O O O O O Si Si O O O Si O O Si Si O O Si O O O Si Si O O O Si O Si O Si O O O O O Si Si Si O O Si Si O Si O Si O Si O O O Si O O O Si O O O Hf O O O Hf Hf Hf O O O Hf Hf O O O O O O O O O O O Hf O O Hf O Hf O Hf O O Hf Hf O O Hf O O Hf Hf Hf O O O O O Hf Hf Hf O O O O O O Hf O O O Hf Hf O O Hf Hf O O O Be O O Ce O O O O Ce Ce O Be O Be O O Be O Ce", "tags": "10001101011011010100010001101011110100110100101110011000110110110010001012112222121121221212222111111221211221212112211222212111121221121112221211111111111111111111", "positions_angstrom": [[7.582, 4.897, 15.849], [0.661, 9.747, 8.443], [6.392, 0.08, 6.178], [7.056, 6.276, 8.068], [9.073, 1.189, 11.974], [6.726, 4.612, 10.21], [3.548, 4.322, 8.69], [0.748, 0.313, 12.884], [1.014, 5.761, 5.82], [1.827, 9.358, 10.969], [6.741, 7.12, 12.27], [2.032, 4.522, 6.119], [4.056, 6.854, 12.095], [6.758, 9.423, 10.21], [0.21, 8.219, 6.325], [8.579, 2.193, 9.729], [8.786, 9.761, 7.168], [3.694, 5.417, 9.856], [6.623, 9.384, 8.592], [3.448, 2.837, 9.337], [7.683, 5.137, 8.999], [5.364, 7.891, 12.211], [4.848, 4.446, 7.721], [6.923, 8.059, 6.243], [3.56, 4.6, 5.467], [10.363, 6.1, 9.79], [5.072, 4.495, 12.115], [0.083, 6.417, 8.232], [1.536, 10.318, 9.716], [8.781, 2.547, 8.192], [5.371, 8.86, 10.904], [2.617, 4.656, 12.173], [1.854, 9.647, 12.581], [3.201, 10.188, 13.176], [0.452, 0.403, 6.065], [0.565, 2.953, 12.255], [10.4, 6.648, 6.622], [6.131, 1.59, 6.746], [0.685, 4.776, 10.326], [9.294, 7.766, 13.007], [1.228, 3.154, 5.67], [0.996, 4.456, 11.895], [7.602, 1.926, 7.305], [0.953, 1.858, 6.631], [0.299, 7.264, 10.825], [5.069, 4.354, 6.114], [8.794, 5.857, 9.971], [6.787, 0.495, 10.625], [6.964, 2.698, 11.856], [2.431, 1.623, 7.241], [10.278, 2.245, 7.685], [0.163, 1.413, 11.858], [7.824, 1.623, 11.051], [3.51, 1.493, 8.433], [5.62, 2.829, 5.794], [5.017, 1.381, 7.899], [0.207, 7.231, 12.458], [6.705, 4.296, 11.871], [8.871, 6.285, 6.135], [3.899, 5.374, 11.439], [0.755, 1.11, 10.356], [7.275, 6.494, 6.476], [7.499, 4.849, 13.133], [8.684, 3.686, 15.96], [2.263, 4.556, 7.731], [8.531, 4.134, 8.061], [8.075, 8.729, 10.766], [10.399, 9.663, 6.998], [6.222, 5.468, 5.722], [3.064, 0.186, 9.242], [3.546, 6.545, 16.15], [7.186, 9.444, 7.057], [7.526, 8.959, 19.741], [3.986, 10.131, 23.52], [2.311, 1.234, 17.857], [9.155, 7.572, 19.443], [9.223, 2.484, 21.519], [7.483, 7.69, 23.475], [7.488, 10.133, 23.523], [5.734, 3.732, 23.103], [5.636, 2.745, 19.37], [7.485, 1.073, 21.998], [0.409, 3.677, 19.301], [7.422, 1.263, 19.76], [3.984, 2.438, 23.47], [5.848, 2.05, 15.756], [3.989, 6.318, 21.997], [9.236, 10.454, 21.709], [7.393, 3.809, 19.587], [3.983, 4.881, 23.528], [5.806, 9.456, 18.012], [2.229, 2.478, 21.518], [0.489, 4.878, 23.533], [9.231, 7.732, 21.517], [5.738, 10.455, 21.706], [3.708, 9.255, 16.569], [4.52, 3.343, 15.107], [4.267, 6.463, 19.875], [2.228, 2.7, 19.318], [7.409, 6.442, 19.816], [1.905, 9.171, 18.723], [5.738, 8.983, 23.095], [5.731, 2.481, 21.515], [3.895, 5.428, 18.205], [7.484, 4.882, 23.532], [9.14, 2.614, 19.377], [2.398, 4.068, 17.644], [0.479, 2.436, 23.473], [9.233, 3.732, 23.107], [5.744, 7.936, 19.464], [5.737, 5.202, 21.713], [4.047, 9.066, 19.805], [7.486, 6.321, 22.003], [2.178, 6.606, 18.227], [8.934, 6.581, 17.652], [2.239, 8.98, 23.096], [0.489, 6.315, 22.0], [7.749, 10.28, 18.264], [0.726, 9.525, 16.304], [2.245, 7.727, 21.511], [7.478, 2.439, 23.476], [3.993, 7.688, 23.468], [9.237, 5.205, 21.72], [0.562, 0.124, 18.034], [3.985, 1.069, 21.995], [2.128, 8.024, 16.823], [0.21, 6.47, 19.876], [8.831, 3.818, 17.658], [0.512, 1.208, 19.867], [0.494, 7.686, 23.467], [5.587, 4.151, 17.77], [2.237, 5.2, 21.71], [9.236, 8.984, 23.1], [5.474, 1.468, 17.671], [5.784, 6.754, 17.731], [0.487, 10.127, 23.526], [7.299, 5.248, 18.039], [3.957, 10.425, 18.272], [4.004, 1.317, 19.855], [2.234, 10.452, 21.707], [0.484, 1.068, 22.0], [2.235, 3.731, 23.103], [9.29, 1.204, 17.894], [5.738, 7.73, 21.511], [7.823, 2.358, 15.595], [2.603, 8.492, 20.023], [0.628, 6.889, 15.998], [5.196, 8.709, 13.631], [0.469, 5.172, 17.562], [5.344, 0.46, 14.834], [10.209, 4.042, 15.641], [9.585, 9.215, 18.377], [7.592, 7.262, 15.048], [5.76, 8.204, 15.82], [9.391, 8.2, 15.611], [7.761, 9.481, 16.345], [4.532, 10.135, 13.819], [3.912, 3.847, 19.634], [8.071, 7.812, 11.981], [5.55, 6.045, 14.595], [0.406, 5.642, 12.846], [7.151, 5.689, 14.443], [1.343, 8.182, 13.172], [3.808, 5.14, 14.51]]}, "structure_after_r2SCAN": {"cell_angstrom": [10.5, 10.5, 29.0], "elements": "O O O O O O Si O O O O Si O Si O O O O O O Si Si O O O Si O O Si Si O O Si O O O Si Si O O O Si O Si O Si O O O O O Si Si Si O O Si Si O Si O Si O Si O O O Si O O O Si O O O Hf O O O Hf Hf Hf O O O Hf Hf O O O O O O O O O O O Hf O O Hf O Hf O Hf O O Hf Hf O O Hf O O Hf Hf Hf O O O O O Hf Hf Hf O O O O O O Hf O O O Hf Hf O O Hf Hf O O O Be O O Ce O O O O Ce Ce O Be O Be O O Be O Ce", "tags": "10001101011011010100010001101011110100110100101110011000110110110010001012112222121121221212222111111221211221212112211222212111121221121112221211111111111111111111", "positions_angstrom": [[7.432, 4.101, 15.683], [0.661, 9.747, 8.443], [6.392, 0.08, 6.178], [7.056, 6.276, 8.068], [9.058, 1.17, 12.01], [6.685, 4.546, 10.128], [3.548, 4.322, 8.69], [0.789, 0.252, 12.877], [1.014, 5.761, 5.82], [1.814, 9.29, 10.944], [6.633, 6.788, 12.038], [2.032, 4.522, 6.119], [3.954, 6.779, 12.02], [6.781, 9.288, 10.191], [0.21, 8.219, 6.325], [8.591, 2.136, 9.722], [8.786, 9.761, 7.168], [3.646, 5.446, 9.817], [6.623, 9.384, 8.592], [3.448, 2.837, 9.337], [7.683, 5.137, 8.999], [5.333, 7.692, 12.077], [4.848, 4.446, 7.721], [6.923, 8.059, 6.243], [3.56, 4.6, 5.467], [10.35, 6.026, 9.755], [4.996, 4.378, 12.013], [0.083, 6.417, 8.232], [1.544, 10.29, 9.711], [8.781, 2.547, 8.192], [5.371, 8.739, 10.846], [2.572, 4.524, 12.08], [1.819, 9.521, 12.563], [3.204, 9.901, 13.181], [0.452, 0.403, 6.065], [0.562, 2.868, 12.26], [10.4, 6.648, 6.622], [6.131, 1.59, 6.746], [0.632, 4.669, 10.266], [9.172, 7.489, 12.915], [1.228, 3.154, 5.67], [0.949, 4.351, 11.828], [7.602, 1.926, 7.305], [0.953, 1.858, 6.631], [0.321, 7.181, 10.778], [5.069, 4.354, 6.114], [8.782, 5.816, 10.007], [6.882, 0.315, 10.677], [6.802, 2.549, 11.692], [2.431, 1.623, 7.241], [10.278, 2.245, 7.685], [0.152, 1.333, 11.866], [7.83, 1.53, 11.023], [3.51, 1.493, 8.433], [5.62, 2.829, 5.794], [5.017, 1.381, 7.899], [0.147, 7.108, 12.385], [6.63, 4.152, 11.748], [8.871, 6.285, 6.135], [3.834, 5.313, 11.388], [0.74, 1.056, 10.367], [7.275, 6.494, 6.476], [7.491, 4.576, 13.007], [8.612, 2.944, 15.78], [2.263, 4.556, 7.731], [8.531, 4.134, 8.061], [8.054, 8.488, 10.7], [10.399, 9.663, 6.998], [6.222, 5.468, 5.722], [3.064, 0.186, 9.242], [3.186, 5.513, 16.041], [7.186, 9.444, 7.057], [7.387, 8.109, 19.535], [3.871, 9.194, 23.318], [2.219, 0.404, 17.656], [9.002, 6.756, 19.237], [9.108, 1.548, 21.316], [7.367, 6.754, 23.272], [7.373, 9.197, 23.32], [5.618, 2.795, 22.9], [5.541, 1.846, 19.229], [7.37, 0.137, 21.795], [0.275, 2.808, 19.156], [7.346, 0.396, 19.633], [3.869, 1.501, 23.267], [5.826, 1.518, 15.804], [3.874, 5.381, 21.794], [9.12, 9.517, 21.506], [7.258, 2.952, 19.385], [3.868, 3.944, 23.326], [5.695, 8.563, 17.804], [2.114, 1.541, 21.315], [0.374, 3.941, 23.33], [9.115, 6.795, 21.315], [5.622, 9.518, 21.503], [3.619, 8.368, 16.339], [4.548, 2.628, 14.767], [4.24, 5.488, 19.716], [2.1, 1.827, 19.146], [7.29, 5.575, 19.63], [1.696, 8.357, 18.479], [5.623, 8.046, 22.892], [5.616, 1.545, 21.312], [3.784, 4.555, 18.034], [7.368, 3.946, 23.33], [9.016, 1.773, 19.198], [2.213, 3.284, 17.562], [0.364, 1.499, 23.271], [9.117, 2.796, 22.905], [5.615, 7.031, 19.268], [5.622, 4.266, 21.51], [3.856, 8.063, 19.463], [7.37, 5.384, 21.8], [2.252, 5.985, 18.289], [8.761, 5.716, 17.517], [2.124, 8.043, 22.893], [0.374, 5.378, 21.798], [7.572, 9.495, 18.097], [0.662, 8.785, 16.06], [2.13, 6.79, 21.308], [7.363, 1.503, 23.273], [3.877, 6.752, 23.266], [9.122, 4.269, 21.518], [0.427, -0.676, 17.822], [3.87, 0.132, 21.793], [2.014, 7.22, 16.681], [0.064, 5.585, 19.597], [8.735, 3.013, 17.475], [0.397, 0.329, 19.656], [0.379, 6.749, 23.264], [5.483, 3.157, 17.464], [2.122, 4.263, 21.508], [9.121, 8.048, 22.898], [5.574, 0.538, 17.624], [5.612, 5.847, 17.537], [0.372, 9.19, 23.323], [7.154, 4.413, 17.856], [3.853, 9.553, 18.077], [3.899, 0.384, 19.658], [2.118, 9.515, 21.504], [0.369, 0.131, 21.797], [2.12, 2.795, 22.9], [9.139, 0.394, 17.706], [5.623, 6.794, 21.308], [7.784, 1.597, 15.41], [2.433, 7.277, 19.553], [0.437, 6.166, 15.997], [5.266, 8.412, 13.543], [0.307, 4.393, 17.488], [5.214, -0.118, 15.049], [10.118, 3.364, 15.472], [9.433, 8.384, 18.098], [7.604, 6.554, 14.983], [5.753, 7.61, 15.635], [9.339, 7.589, 15.44], [7.626, 8.823, 16.126], [4.485, 9.73, 13.893], [3.824, 2.929, 19.421], [7.99, 7.473, 11.822], [5.447, 5.556, 14.562], [0.376, 5.528, 12.789], [7.074, 5.11, 14.407], [1.204, 8.087, 13.139], [3.788, 4.41, 14.342]]}, "run_times": ["melt and quench of 2 cells with the learned potential PET-MAD, 64 runs (164 atoms): 2,115 to 5,025 s each on 4 vCPUs (AMD EPYC, Intel Xeon).", "r²SCAN relaxation, 128 runs (164 atoms): 393 to 2,494 s each on 16 vCPUs (AMD EPYC, Intel Xeon).", "HSE06 single point, 4 runs (164 atoms): 397 to 763 s each on 16 vCPUs (AMD EPYC)."]}